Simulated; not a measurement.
{"formula": "NbMnRuSi", "space_group": "F-43m", "property": "optical response and colour of a metal", "method": {"name": "r²SCAN", "program": "dft", "known_error": "In our tests on 21 metals, its reflectance near 633 nm missed the measured one by 4 percentage points in the median, but by 19 to 28 in copper, TiN and AuAl₂, and in an earlier test by 38 in VN."}, "notes": ["The spectrum is that of independent particles, without local fields or spin–orbit coupling. The free electrons' damping isn't calculated, but taken as 0.1 eV. The transitions between bands are smeared by 0.1 eV, and their lifetimes, which would smooth peaks and dips, are left out.", "A reflectance is a flat surface's at normal incidence, and the colour is that of its mirror reflection in daylight. They and ε are means over polarisations. The film is free-standing and has that mean ε, and the sunlight is AM1.5G. The sphere is far smaller than the wavelength, and a value for a range is a mean over photon energy. The dip is the lowest clear local minimum from 390 to 750 nm, and its place is only rough."], "caution": "Some of these results are doubtful; see the notes after them.", "structure": {"cell": {"a": 5.969}, "sites": [["Nb", "4a", 0, 0, 0], ["Mn", "4c", 0.25, 0.25, 0.25], ["Ru", "4d", 0.75, 0.75, 0.75], ["Si", "4b", 0.5, 0.5, 0.5]], "relaxed_in": "r²SCAN", "starting_structure": "a calculated one from the Open Quantum Materials Database"}, "values": {"unscreened_plasma_energy_of_free_electrons_eV": null, "lowest_plasmon_eV": null, "interband_onset_eV": 1.06, "reflectance_percent": {"450 nm": 57, "550 nm": 58, "633 nm": 58, "650 nm": 58}, "permittivity_at_633_nm": {"ε1": 41, "ε2": 29}, "dip_in_reflectance": {"wavelength_nm": 410, "reflectance_percent": 54}, "interband_ε2": {"0.5 eV": 0.32, "0.75 eV": 0.61, "1 eV": 0.82, "1.25 eV": 2.7, "1.5 eV": 12, "2 eV": 32, "3 eV": 27, "5 eV": 17}, "colour_CIELAB": {"L*": 81, "a*": -1, "b*": 1, "C*": 2}, "sunlight_absorbed_by_an_opaque_piece_percent": 45, "daylight_through_a_10_nm_film_percent": 10, "absorption_of_a_small_sphere_in_water_um2_per_um3": {"400 to 700 nm": 5.0, "700 to 1350 nm": 0.56}, "mean_interband_ε2_from_800_to_2500_nm": 2.8}, "ground_state": {"method": "r²SCAN", "program": "dft", "energy_above_hull_meV_per_atom": 129, "magnetic_order": "none"}, "notes_on_the_results": {"notes": ["In this method it is a semimetal, whose few free carriers depend on how the Fermi level is smeared. Their plasma energy comes out about 1.1 eV, which is too rough to count as a value, and the plasmon gets none either.", "Up to 8 eV, the mean ε₂ of the transitions between bands has local peaks of 41 at 2.5 eV and 42 at 3.4 eV. It first reaches 1 at 1.06 eV.", "Between 0.5 and 5 eV, a small sphere of it in water absorbs with its most prominent peak at 4.52 eV, where its cross-section for each volume is 32 μm² per μm³ and ε is −3.0 + 15i. The sphere's plasmon needs ε₁ near −3.5 and a small ε₂."]}, "run_times": {"this_property": ["r²SCAN single point with independent-particle optics (4 atoms, 10×10×10 k-mesh, 58 bands, k·p interpolation between the k-points): 15 s on 4 vCPUs (AMD EPYC)."]}}